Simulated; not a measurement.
{"series": "Ions by the loss of nPr from SiHₙ(nPr), in the gas", "what_changes": "the number of H ligands, n", "about": "These values are gathered from the members' own records, and the series may have further members that aren't given here. A pair of members is compared in the methods that have both. The methods disagree on it if two put it in opposite orders, each by more than any stated margin, and it's otherwise too close to tell if one is within that margin. Signs are counted likewise. A percentage is null where the mean size is within the margin. Agreement between methods doesn't show that they're right.", "quantities": [{"quantity": "the threshold at 0 K of dissociative attachment, with the electron on what is lost, in eV", "methods_and_checks": ["A threshold is the least energy that an electron has to bring for the parts at rest, with no barrier or resonance calculated, and a negative one means that the step gives out energy. Single points in PySCF, in a triple-zeta basis with diffuse functions (quadruple zeta for CCSD(T)), on ωB97X-D3(BJ) structures, with a shared spin–orbit shift and, unless the value is vertical, zero-point energy. A member may never have been made. Each ion has the lowest form that any start reached. Other isomers weren't searched for, and may lie lower. Thresholds of attachment aren't checked against measurements."], "members": [{"member": "e⁻ + Si(nPr) → Si + nPr⁻", "ωB97M-V": 2.94, "PBE0-D3(BJ)": 2.99, "r²SCAN-D4": 2.86, "B2GP-PLYP-D3(BJ)": 2.91, "CCSD(T)": 2.83}, {"member": "e⁻ + SiH2(nPr) → SiH2 + nPr⁻", "ωB97M-V": 2.57, "PBE0-D3(BJ)": 2.93, "r²SCAN-D4": 2.95, "B2GP-PLYP-D3(BJ)": 2.77, "CCSD(T)": 2.62}, {"member": "e⁻ + SiH3(nPr) → SiH3 + nPr⁻", "ωB97M-V": 3.71, "PBE0-D3(BJ)": 3.63, "r²SCAN-D4": 3.47, "B2GP-PLYP-D3(BJ)": 3.66, "CCSD(T)": 3.62}], "agreement": {"margin": 0.05, "all methods": {"on_each_member's_sign": {"agree": 3, "disagree": 0}, "on_each_pair's_order": {"agree": 2, "disagree": 1}}, "PBE0-D3(BJ) against ωB97M-V": {"on_each_member's_sign": {"agree": 3, "disagree": 0}, "on_each_pair's_order": {"agree": 3, "disagree": 0}, "mean_difference": 0.11, "mean_absolute_difference_as_percent_of_the_mean_size": 5.3, "mean_absolute_difference_in_changes_between_members_as_percent_of_their_mean_size": 38.6}, "r²SCAN-D4 against ωB97M-V": {"on_each_member's_sign": {"agree": 3, "disagree": 0}, "on_each_pair's_order": {"agree": 2, "disagree": 1}, "mean_difference": 0.02, "mean_absolute_difference_as_percent_of_the_mean_size": 7.6, "mean_absolute_difference_in_changes_between_members_as_percent_of_their_mean_size": 54.4}, "B2GP-PLYP-D3(BJ) against ωB97M-V": {"on_each_member's_sign": {"agree": 3, "disagree": 0}, "on_each_pair's_order": {"agree": 3, "disagree": 0}, "mean_difference": 0.04, "mean_absolute_difference_as_percent_of_the_mean_size": 3.0, "mean_absolute_difference_in_changes_between_members_as_percent_of_their_mean_size": 21.9}, "CCSD(T) against ωB97M-V": {"on_each_member's_sign": {"agree": 3, "disagree": 0}, "on_each_pair's_order": {"agree": 3, "disagree": 0}, "mean_difference": -0.05, "mean_absolute_difference_as_percent_of_the_mean_size": 2.7, "mean_absolute_difference_in_changes_between_members_as_percent_of_their_mean_size": 14.0}}}, {"quantity": "the threshold at 0 K of dissociative ionisation, in eV", "methods_and_checks": ["A threshold is the least energy that an electron has to bring for the parts at rest, with no barrier or resonance calculated, and a negative one means that the step gives out energy. Single points in PySCF, in a triple-zeta basis with diffuse functions (quadruple zeta for CCSD(T)), on ωB97X-D3(BJ) structures, with a shared spin–orbit shift and, unless the value is vertical, zero-point energy. A member may never have been made. Each ion has the lowest form that any start reached. Other isomers weren't searched for, and may lie lower. The check that follows covers only the members that are marked as within it. On 16 measured thresholds of dissociative ionisation (of halomethanes, three hydrides and three carbonyls), ωB97M-V is off by a mean of 0.25 eV (2.1%), which passes the limit of 3% that was set beforehand, as do its trends."], "members": [{"member": "e⁻ + Si(nPr) → Si⁺ + nPr + 2 e⁻", "ωB97M-V": 10.76, "PBE0-D3(BJ)": 11.0, "r²SCAN-D4": 10.95, "B2GP-PLYP-D3(BJ)": 10.77, "CCSD(T)": 10.92}, {"member": "e⁻ + SiH2(nPr) → SiH2⁺ + nPr + 2 e⁻", "ωB97M-V": 11.54, "PBE0-D3(BJ)": 11.68, "r²SCAN-D4": 11.62, "B2GP-PLYP-D3(BJ)": 11.54, "CCSD(T)": 11.7}, {"member": "e⁻ + SiH3(nPr) → SiH3⁺ + nPr + 2 e⁻", "ωB97M-V": 11.61, "PBE0-D3(BJ)": 11.67, "r²SCAN-D4": 11.6, "B2GP-PLYP-D3(BJ)": 11.54, "CCSD(T)": 11.69}], "agreement": {"margin": 0.05, "all methods": {"on_each_member's_sign": {"agree": 3, "disagree": 0}, "on_each_pair's_order": {"agree": 2, "disagree": 0, "too_close_to_tell": 1}}, "PBE0-D3(BJ) against ωB97M-V": {"on_each_member's_sign": {"agree": 3, "disagree": 0}, "on_each_pair's_order": {"agree": 2, "disagree": 0, "too_close_to_tell": 1}, "mean_difference": 0.147, "mean_absolute_difference_as_percent_of_the_mean_size": 1.3, "mean_absolute_difference_in_changes_between_members_as_percent_of_their_mean_size": 21.2}, "r²SCAN-D4 against ωB97M-V": {"on_each_member's_sign": {"agree": 3, "disagree": 0}, "on_each_pair's_order": {"agree": 2, "disagree": 0, "too_close_to_tell": 1}, "mean_difference": 0.0867, "mean_absolute_difference_as_percent_of_the_mean_size": 0.8, "mean_absolute_difference_in_changes_between_members_as_percent_of_their_mean_size": 23.5}, "B2GP-PLYP-D3(BJ) against ωB97M-V": {"on_each_member's_sign": {"agree": 3, "disagree": 0}, "on_each_pair's_order": {"agree": 2, "disagree": 0, "too_close_to_tell": 1}, "mean_difference": -0.02, "mean_absolute_difference_as_percent_of_the_mean_size": 0.2, "mean_absolute_difference_in_changes_between_members_as_percent_of_their_mean_size": 9.4}, "CCSD(T) against ωB97M-V": {"on_each_member's_sign": {"agree": 3, "disagree": 0}, "on_each_pair's_order": {"agree": 2, "disagree": 0, "too_close_to_tell": 1}, "mean_difference": 0.133, "mean_absolute_difference_as_percent_of_the_mean_size": 1.2, "mean_absolute_difference_in_changes_between_members_as_percent_of_their_mean_size": 9.4}}}, {"quantity": "the threshold at 0 K of dissociative attachment, with the electron on what remains, in eV", "methods_and_checks": ["A threshold is the least energy that an electron has to bring for the parts at rest, with no barrier or resonance calculated, and a negative one means that the step gives out energy. Single points in PySCF, in a triple-zeta basis with diffuse functions (quadruple zeta for CCSD(T)), on ωB97X-D3(BJ) structures, with a shared spin–orbit shift and, unless the value is vertical, zero-point energy. A member may never have been made. Each ion has the lowest form that any start reached. Other isomers weren't searched for, and may lie lower. Thresholds of attachment aren't checked against measurements."], "members": [{"member": "e⁻ + Si(nPr) → Si⁻ + nPr", "ωB97M-V": 1.58, "PBE0-D3(BJ)": 1.36, "r²SCAN-D4": 1.13, "B2GP-PLYP-D3(BJ)": 1.52, "CCSD(T)": 1.41}, {"member": "e⁻ + SiH2(nPr) → SiH2⁻ + nPr", "ωB97M-V": 1.52, "PBE0-D3(BJ)": 1.51, "r²SCAN-D4": 1.37, "B2GP-PLYP-D3(BJ)": 1.61, "CCSD(T)": 1.53}, {"member": "e⁻ + SiH3(nPr) → SiH3⁻ + nPr", "ωB97M-V": 2.19, "PBE0-D3(BJ)": 2.13, "r²SCAN-D4": 1.99, "B2GP-PLYP-D3(BJ)": 2.28, "CCSD(T)": 2.22}], "agreement": {"margin": 0.05, "all methods": {"on_each_member's_sign": {"agree": 3, "disagree": 0}, "on_each_pair's_order": {"agree": 2, "disagree": 1}}, "PBE0-D3(BJ) against ωB97M-V": {"on_each_member's_sign": {"agree": 3, "disagree": 0}, "on_each_pair's_order": {"agree": 2, "disagree": 1}, "mean_difference": -0.0967, "mean_absolute_difference_as_percent_of_the_mean_size": 5.5, "mean_absolute_difference_in_changes_between_members_as_percent_of_their_mean_size": 31.3}, "r²SCAN-D4 against ωB97M-V": {"on_each_member's_sign": {"agree": 3, "disagree": 0}, "on_each_pair's_order": {"agree": 2, "disagree": 1}, "mean_difference": -0.267, "mean_absolute_difference_as_percent_of_the_mean_size": 15.1, "mean_absolute_difference_in_changes_between_members_as_percent_of_their_mean_size": 44.8}, "B2GP-PLYP-D3(BJ) against ωB97M-V": {"on_each_member's_sign": {"agree": 3, "disagree": 0}, "on_each_pair's_order": {"agree": 2, "disagree": 1}, "mean_difference": 0.04, "mean_absolute_difference_as_percent_of_the_mean_size": 4.5, "mean_absolute_difference_in_changes_between_members_as_percent_of_their_mean_size": 22.4}, "CCSD(T) against ωB97M-V": {"on_each_member's_sign": {"agree": 3, "disagree": 0}, "on_each_pair's_order": {"agree": 2, "disagree": 1}, "mean_difference": -0.0433, "mean_absolute_difference_as_percent_of_the_mean_size": 4.0, "mean_absolute_difference_in_changes_between_members_as_percent_of_their_mean_size": 29.9}}}]}